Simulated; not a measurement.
{"formula": "Ca2MnN3", "space_group": "C2/c", "property": "relaxed structure and formation energy", "method": {"name": "r²SCAN", "program": "dft", "known_error": "On compounds other than oxides and halides in our tests, it missed measured formation enthalpies by 0.06 eV per atom and volumes by 1.6% on average. Its competing phases and elements may have used any of our builds. Put on one zero, their energies agreed within 0.13 meV per atom in nine of ten, but about one magnetic run in fifty ended in another state."}, "notes": ["A learned potential took the relaxation's first steps, and DFT finished it. No distortion of lower symmetry was looked for, except any that an order of spins or orbitals brings, so the crystal may be unstable against one.", "The hull is built from a list of measured and predicted phases of these elements, in the same method. Most of those were relaxed by a learned potential and then loosely by DFT, which in a few left the potential's cell as it was.", "In our tests the cohesive energies of 22 transition metals missed by 0.4 eV per atom on average, and a compound carries its elements' errors in proportion.", "A label such as Ca1 counts that element's sites, in the structure's order.", "The formation energy is relative to fcc Ca, antiferromagnetic δ-Mn (lower in r²SCAN than its usual form) and N₂ molecules.", "Its gap is called direct or indirect in the zone of the magnetic cell, which is twice as large as the crystal's primitive cell and folds its bands.", "r²SCAN can choose the wrong magnetic order, or give one to a crystal that really has none."], "caution": "Some of these results are doubtful; see the notes after them.", "values": {"formation_energy_eV_per_atom": -0.98, "energy_above_hull_meV_per_atom": 0, "cohesive_energy_eV_per_atom": 4.61, "band_gap_eV": 0.53, "gap_is_direct": true, "least_direct_gap_eV": 0.53, "density_g_per_cm3": 3.65, "volume_Å3_per_atom": 13.41, "magnetic_order": "antiferromagnetic", "kind_of_order_is_decided_in_this_method": true, "net_moment_μB_per_formula_unit": 0.0, "dimensions_of_bonding": 3, "is_polar": false, "nearest_neighbours_Å": {"Mn–N": 1.73, "Ca–N": 2.41}, "neighbours": {"Ca1": "7 N at 2.42 to 2.92 Å [2 more N at 3.39 to 3.45 Å]", "Ca2": "7 N at 2.41 to 2.85 Å", "Mn": "4 N at 1.73 to 1.80 Å [MnN₄ tetrahedron, angles 101 to 116°]", "N1": "2 Mn at 1.80 Å (130° apart) and 4 Ca (2 at 2.51 and 2 at 2.92 Å)", "N2": "2 Mn at 1.76 Å (167° apart) and 4 Ca (2 at 2.54 and 2 at 2.85 Å)", "N3 and N4": "1 Mn at 1.73 to 1.74 Å and 5 Ca at 2.41 to 2.90 Å"}, "shortest_distances_of_other_pairs_Å": {"Ca–Mn": 2.97, "Mn–Mn": 3.25, "Ca–Ca": 3.32}, "lowest_mixture_of_other_formulas": [{"formula": "CaMnN2", "space_group": "R-3m", "share_of_atoms": 0.5, "formation_energy_eV_per_atom": -0.865, "structure_is_by_analogy": true}, {"formula": "Ca5MnN5", "space_group": "Pbcm", "share_of_atoms": 0.458, "formation_energy_eV_per_atom": -1.027, "structure_is_by_analogy": true}, {"formula": "N2", "space_group": "Pa-3", "share_of_atoms": 0.042, "formation_energy_eV_per_atom": -0.016, "structure_is_from": "the Materials Project"}], "energy_above_that_mixture_meV_per_atom": -76}, "structure": {"cell": {"a": 5.395, "b": 10.339, "c": 11.547, "beta": 91.78}, "sites": [["Ca", "8f", 0.2395, 0.2012, 0.3535], ["Ca", "8f", 0.2414, 0.1107, 0.9236], ["Mn", "8f", 0.2416, 0.4984, 0.8379], ["N", "4e", 0, 0.4282, 0.25], ["N", "4e", 0, 0.9819, 0.25], ["N", "8f", 0.2085, 0.3345, 0.8664], ["N", "8f", 0.2355, 0.0935, 0.5393]], "relaxed_in": "r²SCAN", "before_relaxation": {"source": "a guess, made by putting other elements into another crystal's structure, and relaxing or resizing it with learned potentials", "space_group": "C2/c", "cell": {"a": 5.432, "b": 10.374, "c": 11.498, "beta": 91.81}, "sites": [["Ca", "8f", 0.2372, 0.2012, 0.3522], ["Ca", "8f", 0.2398, 0.1112, 0.9243], ["Mn", "8f", 0.2407, 0.4999, 0.8368], ["N", "4e", 0, 0.4217, 0.25], ["N", "4e", 0, 0.9875, 0.25], ["N", "8f", 0.2012, 0.3355, 0.8658], ["N", "8f", 0.2322, 0.0929, 0.5392]]}}, "notes_on_the_results": {"notes": ["Through its 7 N, Ca1 shares faces with 2 Ca, edges with 7 Ca and 3 Mn, and corners with 5 Ca and 3 Mn. Through its 7 N, Ca2 shares a face with 1 Ca, edges with 8 Ca and 4 Mn, and corners with 7 Ca and 1 Mn. Through its 4 N, Mn shares edges with 7 Ca, and corners with 4 Ca and 2 Mn (Mn–N–Mn 130 to 167°).", "Another structure of this formula, one built by analogy with a form of Ca₂CrN₃, in space group P-1, lies 1 meV per atom below the crystal, which counts as a tie, and has nearly the same volume.", "The relaxed crystal is itself among the listed phases, one built by analogy with a form of Ca₂VN₃.", "Without a U, the gap in r²SCAN of a compound with moments on an open d shell can be several times too narrow."]}, "run_times": {"relaxation_and_ground_state": ["The learned potential PET-OMat, first guess at the structure, which DFT may not use (24 atoms): 15 s on 4 vCPUs (AMD EPYC).", "r²SCAN single point (24 atoms, 30 k-points, spin-polarised): 25 s on 4 vCPUs (AMD EPYC).", "r²SCAN single point, 33 runs: from 8 s (24 atoms, 75 k-points, light settings) to 43 s (48 atoms, 64 k-points, spin-polarised, light settings) on 16 vCPUs (AMD EPYC), summing to 14 min.", "r²SCAN relaxation, 7 runs: from 19 s (24 atoms, 75 k-points, 7 steps) to 54 s (48 atoms, 45 k-points, spin-polarised, 7 steps) on 16 vCPUs (AMD EPYC), summing to 3.9 min.", "r²SCAN single point with band energies, 2 runs (48 atoms, 64 k-points, spin-polarised): 78 s (bands at 5 k-points) and 1.9 min (bands at 85 k-points) on 16 vCPUs.", "Together these used 5.7 vCPU-hours."]}}